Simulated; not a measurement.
{"formula": "CaAuAl4Ge2", "space_group": "R-3m", "property": "surface energy and work function", "of": {"face": "(0 0 0 1)", "termination": "half a plane of Ca, with Ge at 1.87 Å beneath it as cut"}, "method": {"name": "r²SCAN on a slab", "program": "dft", "known_error": "In our r²SCAN tests, work functions were 0.2 eV too low on average and up to 0.7 (37 faces of 16 crystals), and five elements' mean surface energies within 21% of measurement; compounds' are untested."}, "notes": ["The surface stress is rough: in our test on one face of a metal, it went from 0.8 to 1.9 N/m with the mesh and the thickness.", "The cut leaves half of one plane on each side, and a face that ends in a whole plane can have very different values.", "The cut breaks 19.8 Ca–Ge (3.05 Å) bonds per nm², for the two new faces together.", "The slab is bare and stoichiometric. A learned potential (PET-OMat) chose its cut and starting positions, from which r²SCAN relaxed it. A reconstruction may have been missed, and no other thickness was tried.", "The values leave out spin–orbit coupling."], "values": {"surface_energy_J_per_m2": 1.02, "work_function_eV": 2.19, "tensile_surface_stress_averaged_over_directions_N_per_m": 0.1, "outer_atoms_move_out_from_slab_middle_A": {"Ca": -0.41}}, "structure": {"cell": {"a": 4.182, "c": 32.109}, "sites": [["Ca", "3a", 0, 0, 0], ["Au", "3b", 0, 0, 0.5], ["Al", "6c", 0, 0, 0.1946], ["Al", "6c", 0, 0, 0.4183], ["Ge", "6c", 0, 0, 0.2752]], "relaxed_in": "r²SCAN", "starting_structure": "a guess, made by putting other elements into another crystal's structure, and relaxing or resizing it with learned potentials", "slab": {"atoms": 16, "thickness_A": 10.7, "surface_cell": {"a": 4.18, "b": 7.24, "gamma": 90.0}}}, "ground_state": {"method": "r²SCAN", "program": "dft", "energy_above_hull_meV_per_atom": 0, "magnetic_order": "none"}, "run_times": {"this_property": ["The learned potential PET-OMat, first guess at the structure, which DFT may not use (8 atoms): 7 s on 4 vCPUs (Intel Xeon).", "The learned potential PET-OMat, screening and relaxations of candidate slabs, 3 runs (at most 112 atoms): from 19 s (1 face) to 3.4 min (13 faces) on 16 vCPUs, summing to 4.7 min.", "r²SCAN relaxation in a fixed cell, 4 runs (cell with vacuum): from 18 s (16 atoms, 45 k-points, 5 steps) to 70 s (48 atoms, 20 k-points, 6 steps) on 16 vCPUs (AMD EPYC), summing to 3.4 min.", "r²SCAN single point, 8 runs: from 17 s (8 atoms, 1,300 k-points) to 72 s (48 atoms, 35 k-points, cell with vacuum) on 16 vCPUs, summing to 5.0 min.", "Together these used 3.5 vCPU-hours.", "These runs were for 4 cuts of its faces together."]}}